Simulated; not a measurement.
{"formula": "La3WN5", "space_group": "I4/mcm", "property": "Seebeck coefficient against doping and temperature", "of": {"carriers": "holes"}, "method": {"name": "Boltzmann equation at a constant relaxation time, on r²SCAN's bands with spin–orbit coupling", "program": "The DFT code and BoltzTraP2 26.3.1", "known_error": "In our only tests with gaps over 1 eV in r²SCAN, on three oxides and TiCoSb, whose gaps reach 2.2 eV, it fell short of all 14 measured coefficients, typically by a third."}, "notes": ["BoltzTraP2 interpolated the bands from 227 k-points that symmetry leaves distinct, and misses further points near the edges by about 1 meV.", "Each mass is that of one parabolic band with as many holes and the same conductivity or Seebeck coefficient. Those are of the holes alone, and count the undoped crystal's own among them.", "The values without an axis are for grains of all orientations side by side.", "While one sign of carrier conducts, the coefficient depends on how the relaxation time changes with energy, and not on its length. The second set of values has scattering in proportion to the density of states, which in doped crystals missed measurements by more, nearly always falling short, and sometimes had the wrong sign.", "Doping only moves the Fermi level in the static crystal's bands, which is crude at 10²¹ per cm³. Phonon drag and polarons are left out, and whether the crystal can be so doped or so heated isn't calculated."], "caution": "Some of these results are doubtful; see the notes after them.", "values": {"net_doping_per_cm3": [1e+18, 1e+19, 1e+20, 1e+21], "seebeck_coefficient_microvolt_per_K": {"300 K": [649, 452, 262, 104], "600 K": [743, 545, 348, 159], "900 K": [474, 577, 386, 190]}, "seebeck_coefficient_with_scattering_by_density_of_states_microvolt_per_K": {"300 K": [550, 355, 186, 80], "600 K": [688, 490, 298, 137], "900 K": [440, 542, 354, 170]}, "seebeck_coefficient_by_axis_microvolt_per_K": {"a": {"300 K": [649, 452, 262, 104], "600 K": [742, 544, 348, 159], "900 K": [536, 577, 385, 189]}, "c": {"300 K": [661, 464, 280, 113], "600 K": [754, 558, 360, 166], "900 K": [-74, 565, 406, 212]}}, "conductivity_over_relaxation_time_1e18_per_ohm_m_s": {"300 K": [0.024, 0.24, 2.4, 25], "600 K": [0.025, 0.25, 2.5, 25], "900 K": [0.045, 0.25, 2.5, 25]}, "conductivity_over_relaxation_time_by_axis_1e18_per_ohm_m_s": {"a": {"300 K": [0.035, 0.35, 3.5, 36], "600 K": [0.035, 0.35, 3.5, 36], "900 K": [0.061, 0.35, 3.5, 35]}, "c": {"300 K": [0.0035, 0.035, 0.35, 4.4], "600 K": [0.004, 0.04, 0.41, 4.3], "900 K": [0.014, 0.044, 0.43, 4.4]}}, "undoped_seebeck_coefficient_microvolt_per_K": {"600 K": 211, "900 K": 190}, "undoped_seebeck_coefficient_with_scattering_by_density_of_states_microvolt_per_K": {"600 K": 218, "900 K": 162}, "undoped_seebeck_coefficient_by_axis_microvolt_per_K": {"a": {"600 K": 366, "900 K": 299}, "c": {"600 K": -638, "900 K": -410}}, "undoped_conductivity_over_relaxation_time_1e18_per_ohm_m_s": {"600 K": 0.00065, "900 K": 0.035}, "undoped_conductivity_over_relaxation_time_by_axis_1e18_per_ohm_m_s": {"a": {"600 K": 0.00082, "900 K": 0.044}, "c": {"600 K": 0.0003, "900 K": 0.016}}, "undoped_carriers_of_each_sign_per_cm3": {"600 K": 1.6e+16, "900 K": 8.7e+17}, "fermi_level_below_the_valence_band_top_eV": {"300 K": [-0.12, -0.06, 0.01, 0.11], "600 K": [-0.3, -0.18, -0.06, 0.1], "900 K": [-0.47, -0.33, -0.14, 0.06]}, "conductivity_mass_in_electron_masses": {"300 K": [1.2, 1.2, 1.2, 1.1], "600 K": [1.1, 1.1, 1.1, 1.1], "900 K": [1.1, 1.1, 1.1, 1.1]}, "seebeck_mass_in_electron_masses": {"300 K": [3.3, 3.4, 3.5, 3.8], "600 K": [3.5, 3.5, 3.5, 3.3], "900 K": [3.1, 3.1, 3.1, 2.9]}, "highest_power_factor_over_relaxation_time_1e10_W_per_m_K2_s": {"300 K": 28, "600 K": 64, "900 K": 89}, "doping_at_that_power_factor_per_cm3": {"300 K": 8e+20, "600 K": 1e+21, "900 K": 1e+21}, "seebeck_coefficient_at_that_power_factor_microvolt_per_K": {"300 K": 116, "600 K": 159, "900 K": 190}, "gap_of_these_bands_eV": 1.04}, "structure": {"cell": {"a": 6.953, "c": 11.781}, "sites": [["La", "4a", 0, 0, 0.25], ["La", "8h", 0.1793, 0.6793, 0], ["W", "4b", 0, 0.5, 0.25], ["N", "4c", 0, 0, 0], ["N", "16l", 0.1493, 0.6493, 0.3462]], "relaxed_in": "r²SCAN", "starting_structure": "a calculated one from the Open Quantum Materials Database"}, "ground_state": {"method": "r²SCAN", "program": "dft", "energy_above_hull_meV_per_atom": 26, "magnetic_order": "none"}, "notes_on_the_results": {"notes": ["The undoped crystal's own electrons and holes change the coefficient by 10 μV/K or more up to 10¹⁸ per cm³ at 900 K, and the second set's often at heavier doping and lower temperature too. Those values hang on the gap, and on giving electrons and holes the same relaxation time. r²SCAN usually makes a gap too narrow. HSE06 gives these bands a gap of 1.57 eV.", "The bands have a gap of 1.04 eV, against a gap of 1.08 eV without spin–orbit coupling. r²SCAN puts empty f bands too low and filled ones too high, so these results would be unreliable if the narrow f bands of La lay near a band edge, which this calculation doesn't tell.", "Within 0.3 eV of their top, the valence bands have maxima at the zone-boundary point k = (0, 0, 1) (one valley), at the zone-boundary point k = (0, 0, 1) (one valley, 0.06 eV lower) and at the zone-boundary point k = (0, 0, 1) (one valley, 0.28 eV lower). Here k is in the reciprocal axes of the conventional cell. Valleys with a barrier of under 15 meV between them count as one.", "The undoped values hang on the gap, and the coefficient above all on the assumption that electrons and holes have the same relaxation time. At 600 K they hold only for a perfect crystal, since a real one's defects can outnumber so few carriers. At 300 K the gap is too wide for the sums to give them.", "The highest power factor is sought among the dopings of 10¹⁷ to 10²¹ per cm³ that give the coefficient the carriers' own sign, and leave the Fermi level within 0.5 eV of the gap. At 600 and 900 K it is still rising at one of those limits.", "The remaining notes are on the crystal's structure and ground state.", "The crystal lies 26 meV per atom above another structure of this formula, one from our own calculations in space group P6_3mc.", "At its size, the gap in r²SCAN is typically 20 to 40% too narrow, by our tests, and can be under half the real one."]}, "run_times": {"this_property": ["r²SCAN+SOC single point with band energies, 3 runs (18 atoms, 32 k-points): from 17 s (bands at 21 k-points) to 63 s (bands at 108 k-points) on 16 vCPUs, summing to 2.3 min.", "BoltzTraP2, band interpolation and Boltzmann transport (18 atoms, 11 bands, 227 irreducible k-points): 3 s on 4 vCPUs (AMD EPYC).", "BoltzTraP2, band interpolation and search for valleys (18 atoms, 11 bands, 227 irreducible k-points): 2 s on 4 vCPUs (AMD EPYC).", "Together these used 37 vCPU-minutes."]}}